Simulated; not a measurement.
{"formula": "Ba6IrAg2Au", "space_group": "P2_1/c", "property": "Bader charges", "method": {"name": "r²SCAN, with Bader's analysis of the density", "program": "our DFT code", "known_error": "In our tests on over 100 crystals, our DFT code's and VASP's mean charges of an element differed by 0.01 e in the median, and by about 0.3 e at most, in perchlorates, where our DFT code's match a calculation with all the electrons."}, "notes": ["A Bader charge is not an oxidation state: in a salt it's usually smaller, and in an alloy it also counts how the atoms share the space.", "Our own script averages the atoms' charges, and gives any maximum of the density on a bond between two like atoms of a non-metal or metalloid to those atoms.", "Electrons between the atoms, as in an electride, count as an atom's unless the density has a maximum there.", "The values leave out spin–orbit coupling."], "values": {"mean_charges_e": {"Ba": 1.04, "Ir": -2.01, "Ag": -1.4, "Au": -1.42}, "mean_basin_volumes_Å3": {"Ba": 36.6, "Ir": 42.6, "Ag": 52.3, "Au": 45.8}}, "structure": {"cell": {"a": 7.953, "b": 8.794, "c": 14.075, "beta": 123.03}, "sites": [["Ba", "4e", 0.1053, 0.0407, 0.2401], ["Ba", "4e", 0.231, 0.6975, 0.0659], ["Ba", "4e", 0.3738, 0.1731, 0.0615], ["Ir", "2a", 0, 0, 0], ["Ag", "4e", 0.3024, 0.1044, 0.7544], ["Au", "2d", 0.5, 0, 0.5]], "relaxed_in": "r²SCAN", "starting_structure": "a calculated one from the Alexandria database"}, "ground_state": {"method": "r²SCAN", "program": "our DFT code", "energy_above_hull_meV_per_atom": 19, "magnetic_order": "none"}, "run_times": {"this_property": ["Our DFT code, r²SCAN single point with Bader charges (20 atoms, 120 k-points): 58 s on 16 vCPUs (Intel Xeon)."]}}